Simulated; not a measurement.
{"formula": "ZnGaAlTe4", "space_group": "I-4", "property": "surface energy and band edges", "of": {"face": "(1 0 1)", "terminations": ["Te, with Ga at 0.78 Å, Te at 1.57 Å and Al at 2.11 Å beneath it as cut", "Zn, with Te at 0.71 Å beneath it as cut"]}, "method": {"name": "r²SCAN+rVV10 on a slab", "program": "dft"}, "notes": ["The cut breaks 5.0 Zn–Te (2.65 Å) and 2.5 Ga–Te (2.63 Å) bonds per nm², for the two new faces together.", "The slab's two sides differ, so its energy and stress are their means, and any pair of numbers is in the order of the terminations.", "The slab is bare and stoichiometric. A learned potential (PET-OMat) chose its cut.", "The values leave out spin–orbit coupling.", "The remaining notes are on the crystal's structure and ground state.", "The gap in r²SCAN+rVV10 is typically 20 to 30% too narrow, by our tests.", "With spin–orbit coupling a gap in r²SCAN+rVV10 is usually too narrow, so it needn't be nearer the real one than the gap without."], "caution": "Some of these results are doubtful; see the notes after them.", "structure": {"cell": {"a": 5.985, "c": 11.837}, "sites": [["Zn", "2a", 0, 0, 0], ["Ga", "2c", 0, 0.5, 0.25], ["Al", "2b", 0, 0, 0.5], ["Te", "8g", 0.2341, 0.263, 0.6328]], "relaxed_in": "r²SCAN+rVV10", "starting_structure": "a calculated one from the Open Quantum Materials Database", "slab": {"atoms": 28, "thickness_A": 21.4, "surface_cell": {"a": 5.99, "b": 7.28, "gamma": 114.3}}}, "values": {"mean_surface_energy_J_per_m2": null, "ionisation_energy_eV": null, "electron_affinity_eV": null}, "ground_state": {"method": "r²SCAN+rVV10", "program": "dft", "energy_above_hull_meV_per_atom": 1, "magnetic_order": "none"}, "notes_on_the_results": {"notes": ["As cut, the slab has an electric field inside, from a polar cut or from charge that passes between its sides, and it wasn't relaxed. Another termination of this face needn't have one. Such a field tilts a slab's levels, and makes its energy depend on its thickness. So its figures are unreliable, and none is given as a value."], "on_the_method": {"known_error": "None applies, since it gives no value."}}, "run_times": {"this_property": ["The learned potential PET-OMat, first guess at the structure, which DFT may not use (7 atoms): 7 s on 4 vCPUs (AMD EPYC).", "The learned potential PET-OMat, screening and relaxations of candidate slabs, 4 runs (at most 128 atoms): from 59 s (1 face) to 4.0 min (14 faces) on 16 vCPUs (AMD EPYC), summing to 7.2 min.", "r²SCAN+rVV10 single point, 31 runs: from 10 s (56 atoms, 2 k-points, cell with vacuum) to 5.4 min (42 atoms, 50 k-points, cell with vacuum) on 16 vCPUs, summing to 44 min.", "r²SCAN+rVV10 single point, 5 runs: from 16 s (7 atoms, 60 k-points) to 31 s (7 atoms, 80 k-points) on 4 vCPUs (Intel Xeon), summing to 1.8 min.", "r²SCAN+rVV10 relaxation in a fixed cell, 6 runs (cell with vacuum): from 49 s (56 atoms, 6 k-points, 6 steps) to 4.2 min (84 atoms, 6 k-points, 6 steps) on 16 vCPUs, summing to 14 min.", "r²SCAN+rVV10 single point with band energies, 3 runs (cell with vacuum): from 2.0 min (84 atoms, 6 k-points, bands at 14 k-points) to 7.4 min (84 atoms, 6 k-points, bands at 17 k-points) on 16 vCPUs, summing to 13 min.", "r²SCAN+rVV10 single point with band energies, 2 runs (7 atoms, bands at 1 k-point): 9 s (32 k-points) and 10 s (75 k-points) on 4 vCPUs (Intel Xeon).", "HSE06 single point with band energies (7 atoms, 75 k-points, bands at 4 k-points): 24 s on 16 vCPUs (Intel Xeon).", "HSE06 single point, 3 runs (cell with vacuum): from 2.2 min (56 atoms, 2 k-points) to 7.0 min (56 atoms, 4 k-points) on 16 vCPUs, summing to 12 min.", "Together these used 24 vCPU-hours.", "These runs were for 9 cuts of its faces together."]}}